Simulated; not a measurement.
{"property": "energy of a planar fault", "host": "GaN", "host_structure": "zinc-blende", "fault": "extrinsic stacking fault on (1 1 1)", "series": ["The extrinsic stacking fault on (1 1 1) in zinc-blende crystals", "Planar faults in zinc-blende GaN"], "definition": "The energy is the excess over the perfect crystal, for each unit of the fault's area. A negative energy means that the faulted crystal lies below the perfect one.", "method": "r²SCAN, with plane waves and PAW, in a periodic cell of 38 atoms with no vacuum, and one fault in its 49 Å. The stacking defines the structure, so none was searched for. The atoms and the cell relaxed along the normal, keeping the threefold symmetry. The plane waves faded out smoothly about a cutoff of 510 eV, with Gaussian smearing of 0.01 eV, and energies are taken to zero width. It was relaxed on 9×9×1 k-points, and its energy is on 14×14×1. The DFT code's search for lower electronic states ran on each final structure, and included magnetic ones. HSE06, PBEsol and LDA repeated it as single points on r²SCAN's structures, at 480, 480 and 480 eV. The structures were scaled by 1.000 for PBEsol and 0.991 for LDA, which brings the pure host to that functional's own volume. HSE06 took the coarser mesh, and its energies add r²SCAN's change from that to the finer one. TASK gave band edges alone. There is no spin–orbit coupling, and no vibration or temperature. Neighbours are listed out to 2.38 Å, or to 1.22 times the nearest one's distance if that is more.", "known_errors": "Against measured intrinsic, I2 and single Shockley faults in 20 semiconductors, the median error was 10% (6 mJ/m²) in r²SCAN, 11% in HSE06, 18% in PBEsol and 29% in LDA. r²SCAN missed by a factor of 1.7 to 4.6 in ZnO, where it was low, and in GaN, InN, BeO, ZnS and ZnSe, where it was high. Other stackings' energies weren't checked. Cells half as long again moved 14 faults' energies by 1.2 mJ/m² (0.5%) on average, and at most by 9 (2.5%).", "fault_energy_mJ_per_m2": {"r2SCAN": -54.4, "HSE06": -71.7, "PBEsol": -47.4, "LDA": -46.0}, "agreement": "The methods agree on the sign. They span 25.7, or 47% of their mean size.", "band_edges": {"about": "These are one-electron levels of the repeated cell, with no exciton. Each shift is from the perfect crystal's edge, aligned by the atoms' potentials midway between faults, and a narrowing over the gap means that the bands overlap. r²SCAN looked for the edges at the crystal's valleys and along lines of the plane's zone, and the other functionals took its best k-points, which are in the cell's first two reciprocal vectors. A share is a level's within 5 Å of a fault's middle, where 21% of the atoms lie. A level that the fault binds weakly or repels depends on the faults' spacing, and on the field that their steps of potential leave between them. A shift away from the gap comes from the repetition, and a lone fault has none. Against 12 measured falls of an exciton's energy at stacking faults, HSE06's narrowing had a median error of 23% (0.03 eV). It was within 15% for six of seven faults in 4H-SiC and 78% too large for the (4,1) fault, and 31 to 52% too small in GaN, ZnO and GaAs. Other boundaries' levels weren't checked. Cells half as long again moved five narrowings by 0.02 eV (14%) on average, and more than doubled 3C-SiC's, which is polar.", "HSE06": {"perfect_gap_eV": 3.017, "narrowing_eV": 0.02, "last_filled_level": {"shift_eV": 0.032, "share_near_a_fault": 0.23, "k_in_the_plane": [0.0, 0.0]}, "first_empty_level": {"shift_eV": 0.012, "share_near_a_fault": 0.15, "k_in_the_plane": [0.0, 0.0]}}, "r2SCAN": {"perfect_gap_eV": 2.183, "narrowing_eV": 0.017, "last_filled_level": {"shift_eV": 0.029, "share_near_a_fault": 0.23, "k_in_the_plane": [0.0, 0.0]}, "first_empty_level": {"shift_eV": 0.012, "share_near_a_fault": 0.16, "k_in_the_plane": [0.0, 0.0]}}, "TASK": {"perfect_gap_eV": 2.884, "narrowing_eV": 0.024, "last_filled_level": {"shift_eV": 0.037, "share_near_a_fault": 0.23, "k_in_the_plane": [0.0, 0.0]}, "first_empty_level": {"shift_eV": 0.012, "share_near_a_fault": 0.15, "k_in_the_plane": [0.0, 0.0]}}, "agreement_on_the_narrowing": "The methods agree on the sign. They span 0.007, or 34% of their mean size."}, "rise_in_an_electron's_potential_energy_across_the_fault_towards_the_cation_face_eV": {"r2SCAN": 0.178, "HSE06": 0.192, "PBEsol": 0.164, "LDA": 0.16}, "at_the_fault_r2SCAN": {"energy_for_each_cell_of_the_plane_meV": -29.8, "area_of_that_cell_ang2": 8.76, "on_the_coarser_mesh_mJ_per_m2": -54.5, "expansion_along_the_normal_ang": -0.01, "before_relaxing_mJ_per_m2": -54.0, "layers_by_cubic_or_hexagonal_stacking": "cccccccchchcccccccc", "nearest_inequivalent_atoms": [{"element": "N", "height_ang": -4.22, "stacking": "cubic", "neighbours_ang": "4 Ga at 1.948", "bader_charge_e": -1.66}, {"element": "Ga", "height_ang": -3.57, "stacking": "hexagonal", "neighbours_ang": "4 N at 1.948", "bader_charge_e": 1.66}, {"element": "N", "height_ang": -1.62, "stacking": "hexagonal", "neighbours_ang": "4 Ga at 1.947", "bader_charge_e": -1.66}, {"element": "Ga", "height_ang": -0.98, "stacking": "cubic", "neighbours_ang": "4 N at 1.947", "bader_charge_e": 1.67}, {"element": "N", "height_ang": 0.97, "stacking": "cubic", "neighbours_ang": "4 Ga at 1.948", "bader_charge_e": -1.66}, {"element": "Ga", "height_ang": 1.62, "stacking": "hexagonal", "neighbours_ang": "4 N at 1.948", "bader_charge_e": 1.66}, {"element": "N", "height_ang": 3.57, "stacking": "hexagonal", "neighbours_ang": "4 Ga at 1.947", "bader_charge_e": -1.66}, {"element": "Ga", "height_ang": 4.21, "stacking": "cubic", "neighbours_ang": "4 N at 1.948", "bader_charge_e": 1.66}]}, "perfect_crystal_r2SCAN": {"space_group": "F-43m (216)", "unstrained_cell_to_which_the_indices_refer": {"a_ang": 4.499, "b_ang": 4.499, "c_ang": 4.499, "alpha": 90.0, "beta": 90.0, "gamma": 90.0}, "bulk_modulus_at_fixed_shape_and_sites_GPa": 196, "unstrained_gap_eV": 2.18, "atoms": [{"element": "N", "neighbours_ang": "4 Ga at 1.948", "bader_charge_e": -1.66}, {"element": "Ga", "neighbours_ang": "4 N at 1.948", "bader_charge_e": 1.66}]}, "structure_r2SCAN": {"space_group": "P3m1 (156)", "cell_ang": [[3.181, 0.0, 0.0], [1.59, 2.755, 0.0], [0.0, 0.0, 49.339]], "atoms_ang": ["Ga 0.000 0.000 0.004", "N 0.000 0.000 1.953", "Ga 3.181 1.837 2.601", "N 3.181 1.837 4.550", "Ga 1.590 0.918 5.199", "N 1.590 0.918 7.147", "Ga 0.000 0.000 7.796", "N 0.000 0.000 9.744", "Ga 3.181 1.837 10.393", "N 3.181 1.837 12.341", "Ga 1.590 0.918 12.990", "N 1.590 0.918 14.938", "Ga 0.000 0.000 15.587", "N 0.000 0.000 17.536", "Ga 3.181 1.837 18.184", "N 3.181 1.837 20.132", "Ga 1.590 0.918 20.782", "N 1.590 0.918 22.729", "Ga 3.181 1.837 23.375", "N 3.181 1.837 25.323", "Ga 0.000 0.000 25.973", "N 0.000 0.000 27.920", "Ga 3.181 1.837 28.566", "N 3.181 1.837 30.514", "Ga 1.590 0.918 31.163", "N 1.590 0.918 33.112", "Ga 0.000 0.000 33.760", "N 0.000 0.000 35.709", "Ga 3.181 1.837 36.357", "N 3.181 1.837 38.306", "Ga 1.590 0.918 38.954", "N 1.590 0.918 40.903", "Ga 0.000 0.000 41.552", "N 0.000 0.000 43.500", "Ga 3.181 1.837 44.149", "N 3.181 1.837 46.097", "Ga 1.590 0.918 46.746", "N 1.590 0.918 48.694"]}, "run_times": ["r²SCAN relaxation of the perfect crystal, in the DFT code (2 atoms): 8 s on 8 vCPUs (AMD EPYC).", "r²SCAN relaxation of a fault, with single points of it and of the perfect crystal, in the DFT code (38 atoms): 156 s on 16 vCPUs (AMD EPYC).", "HSE06 single points on r²SCAN's structures, in the DFT code (38 atoms): 1,665 s on 16 vCPUs (Intel Xeon).", "PBEsol search for the perfect crystal's volume, in the DFT code (2 atoms): 4 s on 8 vCPUs (AMD EPYC).", "PBEsol single points on r²SCAN's structures, in the DFT code (38 atoms): 129 s on 16 vCPUs (Intel Xeon).", "LDA search for the perfect crystal's volume, in the DFT code (2 atoms): 5 s on 8 vCPUs (AMD EPYC).", "LDA single points on r²SCAN's structures, in the DFT code (38 atoms): 129 s on 16 vCPUs (Intel Xeon).", "TASK single points on r²SCAN's structures, in the DFT code (38 atoms): 206 s on 16 vCPUs (Intel Xeon)."]}